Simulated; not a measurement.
{"formula": "AgBi2PdO6", "space_group": "R3", "property": "electric field gradients and quadrupole couplings", "method": {"name": "r²SCAN", "program": "dft", "known_error": "In our tests on 74 crystals, none a known magnet or with a U, 83 quadrupole couplings lay typically 10% from the measured ones, but small ones can be far off, and in four salts with nearly degenerate d orbitals Fe's Mössbauer splittings were mostly 1.6 to 3 times too large."}, "notes": ["The gradients are for atoms at rest. Vzz is the tensor's principal value of largest size. A coupling is the size of eQVzz/h, for the isotope's tabulated quadrupole moment Q (Stone, IAEA, INDC(NDS)-0833, 2021, and for Bi arXiv:2503.19488). A site's number counts its element's sites in the structure's order. The gradients are calculated with harder PAW data than usual, which can change the gradients at elements other than Bi by about a tenth.", "Spin–orbit coupling is left out, which can move the gradients at and beside Bi. In our tests it moved some heavy elements' by next to nothing, and Bi's in Bi₂Se₃ by over half.", "The gradients are those of the magnetic state, whose order, uneven filling of the orbitals or slight distortion can give a site a gradient or an asymmetry that the structure's symmetry forbids. Where it makes a site's atoms differ, the largest is given. An NQR line leaves out the hyperfine field of that order, which would split it.", "The remaining notes are on the crystal's structure and ground state.", "Without a U, r²SCAN can turn an insulating oxide or halide with moments into a metal.", "r²SCAN can give a metal moments that are too large, or that the real one lacks, and can choose the wrong order."], "caution": "Some of these results are doubtful; see the notes after them.", "values": {"sites": {"Ag": {"Vzz_1e21_V_per_m2": 2.69, "asymmetry": 0.0}, "Bi1": {"Vzz_1e21_V_per_m2": 6.53, "asymmetry": 0.0, "Vzz_axis": "along c", "isotope": "209Bi", "quadrupole_coupling_size_MHz": 66.6, "highest_NQR_line_MHz": 11.1}, "Bi2": {"Vzz_1e21_V_per_m2": 0.47, "asymmetry": 0.0, "Vzz_axis": "along c", "isotope": "209Bi", "quadrupole_coupling_size_MHz": 4.77, "highest_NQR_line_MHz": 0.794}, "Pd": {"Vzz_1e21_V_per_m2": null}, "O1": {"Vzz_1e21_V_per_m2": 7.52, "asymmetry": 0.98, "isotope": "17O", "quadrupole_coupling_size_MHz": 4.66, "highest_NQR_line_MHz": 1.24}, "O2": {"Vzz_1e21_V_per_m2": -8.01, "asymmetry": 0.98, "isotope": "17O", "quadrupole_coupling_size_MHz": 4.96, "highest_NQR_line_MHz": 1.32}}}, "structure": {"cell": {"a": 5.717, "c": 14.835}, "sites": [["Ag", "3a", 0, 0, 0], ["Bi", "3a", 0, 0, 0.2147], ["Bi", "3a", 0, 0, 0.7289], ["Pd", "3a", 0, 0, 0.5206], ["O", "9b", 0.0567, 0.3368, 0.1165], ["O", "9b", 0.056, 0.6545, 0.272]], "relaxed_in": "r²SCAN", "starting_structure": "a calculated one from the Alexandria database"}, "ground_state": {"method": "r²SCAN", "program": "dft", "energy_above_hull_meV_per_atom": 85, "magnetic_order": "ferromagnetic", "kind_of_order_is_decided_in_this_method": false}, "notes_on_the_results": {"notes": ["In 10²¹ V/m², Vzz comes out as +0.89 (asymmetry 0.00) at Pd. That isn't given as a value, since it's what is left of large parts that cancel, on which our codes have disagreed.", "By Löwdin's projections, Bi1's p orbital along the axis of Vzz holds 0.55 electrons, and the two across it 0.55 each on average; Bi2's p orbital along the axis of Vzz holds 0.54 electrons, and the two across it 0.54 each on average. These counts move charge from anions to cations, so they compare only between sites with like neighbours, and to about 0.03 electron. In our tests an imbalance of under 0.2 electron followed the gradient poorly.", "At Ag, O1 and O2, a coarser mesh of k-points may change the gradient by up to a quarter, or by 0.04 × 10²¹ V/m² where it is small.", "Where the asymmetry is near 1, Vzz's sign and axis say little.", "The remaining notes are on the crystal's structure and ground state.", "The magnetic order is undecided, since a rougher run with opposed spins, which are slight within the atomic spheres, ended near or below parallel spins and wasn't followed up."]}, "run_times": {"this_property": ["r²SCAN single point with electric field gradients, 2 runs (10 atoms, spin-polarised, 800 eV cutoff): 2.0 min (11×11×11 k-mesh) and 2.7 min (14×14×14 k-mesh) on 16 vCPUs (AMD EPYC).", "r²SCAN single point (10 atoms, 9×9×9 k-mesh, spin-polarised): 48 s on 16 vCPUs (AMD EPYC).", "Together these used 89 vCPU-minutes."]}}